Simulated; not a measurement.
{"property": "migration barrier of a dopant or an impurity", "host": "Ga2O3", "host_structure": "β-phase", "guest": "V", "defect": "interstitial V", "charge": 3, "unpaired_electrons": 2, "choice_of_charge": "A rough first look in r²SCAN tried the charges +5, +4, +3 and +2. This one was taken as the lowest of those over part of the gap. It needn't be the stable one at a given Fermi level.", "definition": "The highest point of the lowest path that was found on which the guest can travel without end in at least one direction, counted from the defect's lowest form (a form is a relaxed local minimum), at a fixed charge and spin. As for diffusion in equilibrium, the path needn't pass through that form, though a guest that starts there has to get out of it first. The guest may take a host atom's site while that atom stays beside it (within 3.3 Å for the lowest form, unless the path has a lower one, and about 4.5 Å on the way, or 0.3 Å more in the larger cell). It leaves out the energy to form the defect, and any trapping at others.", "method": "Plane-wave PAW DFT in our DFT code, on the host's r²SCAN lattice, with the supercell fixed and all atoms free. Forms were relaxed from many starts and joined by climbing-image elastic bands, in r²SCAN at 420 eV, in 90 sites with one mean-value k-point. The search then went on from its low forms and hops in 240 sites with one mean-value k-point. In all it took 172 relaxations and 132 bands in r²SCAN. r²SCAN's barrier is from single points on the deciding structures, at 520 eV with 2×2×2 k-points. HSE06's adds to each of those the change from r²SCAN to HSE06 in the 90-site cell, where both relaxed the forms and the bands. HSE06 had no search of its own. The number of unpaired electrons was held, and a path on which it changes could be lower. A charged cell has a uniform background, and no correction, which would nearly cancel in a barrier. There is no zero-point, thermal, spin–orbit or added dispersion term.", "known_errors": "Against measured barriers of interstitials, r²SCAN missed 13 in covalent semiconductors, mostly silicon, by 0.11 eV on average (at worst 0.75 too low); 5 of H, Li and He in TiO₂, SnO₂ and In₂O₃ by 0.42 eV on average (at worst 1.15 too low); and 10 loosely measured ones, most in nitrides, by 0.43 eV on average (at worst 1.15 too low). HSE06 did about as well. None was of a halogen or in HfO₂, ZrO₂ or Al₂O₃, and a measured barrier can include trapping or be along a harder direction. The search can miss a lower form or path. A second one, with other random starts and twice the effort, moved 3 of 97 barriers by over 0.1 eV. VASP, on the same structures, came within 0.02 eV of 18 r²SCAN barriers of closed-shell defects in hosts with a gap, on average, and 0.11 at worst.", "doubts": ["Some of these results are doubtful; see the notes after them."], "migration_barrier_eV": {"r2SCAN": 0.72, "HSE06": 0.72}, "r2SCAN_barrier_is_for_travel": "along [0 0 1]", "directions": {"about": "These are r²SCAN's as relaxed, and those by extent count from form A. Directions and planes are in the conventional cell, and stand for their equivalents, which together may span more dimensions than one path does. All but the lowest had a lighter search, and so are upper bounds.", "r2SCAN_barriers_by_extent_of_travel_eV": {"along [0 0 1]": 0.73, "in all three dimensions": 1.44}}, "path": {"about": "Structures and energies here are r²SCAN's as relaxed, before the final single points, and energies count from form A. A letter stands for all of a form's copies by symmetry, and a hop may be taken either way. Up to five of the lowest forms are listed, with those on the path. Other atoms than those named may lie well off their sites.", "forms": {"A": {"r2SCAN_energy_eV": 0.0, "is": "V between the sites, with a displaced Ga atom 2.9 Å from it. Nearest to the guest are 6 O at 1.86 to 2.15 Å."}, "B": {"r2SCAN_energy_eV": 0.08, "is": "V between the sites, with a displaced Ga atom 2.9 Å from it. Nearest to the guest are 6 O at 1.86 to 2.18 Å."}, "C": {"r2SCAN_energy_eV": 0.12, "is": "V 0.8 Å from a site of Ga, with a displaced Ga atom 2.6 Å from it. Nearest to the guest are 3 O at 1.87 to 1.93 Å and 1 O at 2.20 Å."}, "D": {"r2SCAN_energy_eV": 0.13, "is": "V between the sites. Nearest to the guest are 6 O at 1.90 to 2.11 Å."}, "E": {"r2SCAN_energy_eV": 0.16, "is": "V between the sites. Nearest to the guest are 6 O at 1.88 to 2.09 Å."}, "F": {"r2SCAN_energy_eV": 0.36, "is": "V between the sites. Nearest to the guest are 6 O at 1.90 to 2.05 Å."}, "G": {"r2SCAN_energy_eV": 0.38, "is": "V between the sites. Nearest to the guest are 6 O at 1.95 to 2.02 Å."}}, "hops": [{"hop": 1, "between": ["B", "A"], "largest_moves": "V by 2.2 Å", "r2SCAN_energies_along_it_eV": [0.08, 0.32, 0.59, 0.58, 0.73, 0.3, 0.15, 0.0], "is_the_highest": true, "its_moments_or_occupations_change_on_the_way": true}, {"hop": 2, "between": ["B", "G"], "largest_moves": "Ga by 0.9 Å and Ga by 0.9 Å", "r2SCAN_energies_along_it_eV": [0.08, 0.28, 0.28, 0.5, 0.38]}, {"hop": 3, "between": ["D", "A"], "largest_moves": "Ga by 0.8 Å", "r2SCAN_energies_along_it_eV": [0.13, 0.19, 0.13, 0.04, 0.0]}, {"hop": 4, "between": ["F", "D"], "largest_moves": "Ga by 0.8 Å", "r2SCAN_energies_along_it_eV": [0.36, 0.42, 0.32, 0.18, 0.13]}], "a_sequence_of_hops_that_repeats": [1, 2, 2, 1, 3, 4, 4, 3], "at_the_highest_saddle": "Nearest to the guest are 3 O at 1.83 to 1.96 Å and 1 O at 2.19 Å."}, "r2SCAN_as_relaxed_by_sites_in_the_supercell_eV": {"90": 0.81, "240": 0.72, "90, for the larger cell's form and saddle": 0.75}, "structures": {"about": "The cells are the host's r²SCAN ones. The atoms are those within 4.5 Å of the guest, in Å from it, as r²SCAN relaxed them. The saddle needn't lie beside the lowest form.", "space_group": "C2/m (12)", "conventional_cell_ang": [[12.255, 0.0, 0.0], [0.0, 3.039, 0.0], [-1.386, 0.0, 5.64]], "supercell_ang": [[13.641, 0.0, -5.64], [-2.772, 9.117, 11.281], [-2.772, -9.117, 11.281]], "lowest_form": ["V 0.00 0.00 0.00", "O 0.37 1.52 -1.01", "O 0.37 -1.52 -1.01", "O -2.01 0.00 0.00", "O 1.98 0.00 0.70", "O -0.21 1.36 1.65", "O -0.21 -1.36 1.65", "Ga 0.99 0.00 2.29", "Ga -2.24 0.00 -1.84", "Ga 2.31 -1.58 -0.77", "Ga 2.31 1.58 -0.77", "Ga -2.25 1.54 1.45", "Ga -2.25 -1.54 1.45", "O 2.60 0.00 -1.85", "O -1.10 0.00 -3.17", "Ga -0.68 3.00 -1.32", "Ga -0.68 -3.00 -1.32", "O -2.05 2.94 -0.02", "O -2.05 -2.94 -0.02", "O -2.57 0.00 2.55", "Ga 0.71 3.00 2.00", "Ga 0.71 -3.00 2.00", "O 2.05 3.03 0.70", "O 2.05 -3.03 0.70", "Ga 2.05 0.00 -3.60", "O 1.29 0.00 4.00", "Ga 3.99 0.00 1.39", "O -3.57 1.37 -1.87", "O -3.57 -1.37 -1.87", "O 1.09 1.53 -3.90", "O 1.09 -1.53 -3.90", "O 4.11 1.50 0.00", "O 4.11 -1.51 0.00", "Ga -4.38 0.00 -0.41", "O 2.60 3.08 -1.89", "O 2.60 -3.08 -1.89", "O -1.19 3.00 -3.08", "O -1.19 -3.00 -3.08", "O -4.16 1.50 0.73", "O -4.16 -1.51 0.73"], "highest_saddle": ["V 0.00 0.00 0.00", "O 0.44 1.71 -0.50", "O 0.44 -1.71 -0.50", "O -1.87 0.00 0.61", "O 1.82 0.00 1.22", "O -1.11 0.00 -2.27", "O -0.26 1.50 2.28", "O -0.26 -1.50 2.28", "O 2.50 0.00 -1.23", "Ga -2.54 0.00 -1.14", "Ga 2.33 1.62 -0.12", "Ga 2.32 -1.62 -0.12", "Ga 0.74 0.00 2.74", "Ga -0.73 3.09 -0.71", "Ga -0.73 -3.09 -0.71", "Ga -2.18 1.55 2.05", "Ga -2.18 -1.55 2.05", "Ga 2.04 0.00 -3.01", "O -2.07 2.97 0.59", "O -2.07 -2.97 0.59", "O 1.07 1.53 -3.28", "O 1.07 -1.53 -3.28", "O 2.07 3.05 1.32", "O 2.07 -3.05 1.32", "Ga -0.82 1.54 -3.60", "Ga -0.82 -1.54 -3.60", "O -2.55 0.00 3.14", "Ga 0.72 3.04 2.61", "Ga 0.72 -3.04 2.61", "O -1.22 3.04 -2.47", "O -1.22 -3.04 -2.47", "O -3.60 1.50 -1.31", "O -3.60 -1.50 -1.31", "O 2.68 3.10 -1.28", "O 2.68 -3.10 -1.28", "O 4.11 1.47 0.61", "O 4.11 -1.47 0.61", "Ga 3.99 0.00 2.02"]}, "notes_on_the_results": {"doubts": ["In r²SCAN a form with the displaced host atom further from the guest, or the host further rearranged, lies up to 0.2 eV below the lowest compact form. It isn't the zero here, so the barrier may be too low by that much, or the defect may break up before it travels."]}, "warnings_in_any_run_including_those_set_aside": {"cutoff_below_recommended": "The cutoff of 420 eV is below the recommended 500 eV.", "changed_orbitals": "An atom's p, d or f electrons moved to other orbitals or atoms between two SCF runs.", "changed_spin": "The magnetic moment of an atom or the cell changed by 0.2 Bohr magnetons between two SCF runs.", "neb_electronic_states": "The barrier may be based on energies from two different electronic states.", "neb_end_point": "The first end point is at least 0.004 eV higher than another geometry on the same side of the energy maximum, so the barrier from this end point is underestimated.", "barrier_in_doubt": "The path is highest at an end point, so it has no barrier, to the accuracy of force_tolerance."}, "run_times": ["a first look at one charge, with several r²SCAN relaxations side by side, in our DFT code (91 atoms): 635 s on 16 vCPUs (AMD EPYC).", "a stretch of the search, which is many r²SCAN relaxations and elastic bands, in our DFT code, 5 runs (91 atoms): 3,245 to 6,540 s each on 16 vCPUs (AMD EPYC).", "r²SCAN single point, in our DFT code, 4 runs (91 atoms): 14 to 26 s each on 16 vCPUs (AMD EPYC).", "a stretch of the search, which is many r²SCAN relaxations and elastic bands, in our DFT code, 3 runs (241 atoms): 4,905 to 7,261 s each on 32 vCPUs (AMD EPYC).", "r²SCAN single point, at the higher cutoff and on the finer mesh, in our DFT code, 7 runs (241 atoms): 559 to 894 s each on 16 vCPUs (AMD EPYC).", "relaxations in r²SCAN and then in HSE06, in our DFT code, 3 runs (91 atoms): 231 to 335 s each on 16 vCPUs (AMD EPYC).", "elastic bands in r²SCAN and then in HSE06, with their ends' relaxations, in our DFT code, 4 runs (91 atoms): 1,267 to 2,187 s each on 16 vCPUs (AMD EPYC).", "HSE06 single point, in our DFT code (91 atoms): 140 s on 16 vCPUs (AMD EPYC)."]}